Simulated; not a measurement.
{"formula": "Cr3C2", "space_group": "Pnma", "property": "relaxed structure and ground state", "method": {"name": "MS2", "program": "VASP 6.6.1", "in_general": "The crystal is relaxed with density functional theory in VASP, a plane-wave PAW code, using MS2, a meta-GGA functional, with spin. DFT starts from a learned potential's guess (PET-MAD or PET-OMat) where that lies near the starting structure, and from the starting structure too where the guess goes far. A few collinear magnetic orders are tried wherever a moment survives, and the relaxation keeps the starting symmetry unless such an order lowers it. All this is at 0 K, for perfectly ordered crystals, without zero-point energy, spin–orbit coupling, a Hubbard U or long-range dispersion forces. VASP gives the energies, forces and stresses, and our own optimiser moves the atoms and the cell, with the stress corrected for the finite cutoff. In our tests, runs on one structure settled in states up to 0.17 eV per atom apart, and volumes were up to 8% too small.", "caveats": ["In our tests on magnetic metals, MS2's runs in VASP on one structure settled in states up to 0.17 eV per atom apart."]}, "structure": {"cell": {"a": 5.537, "b": 2.795, "c": 11.4}, "sites": [["Cr", "4c", 0.0182, 0.25, 0.097], ["Cr", "4c", 0.1833, 0.25, 0.7274], ["Cr", "4c", 0.3689, 0.25, 0.9297], ["C", "4c", 0.0888, 0.25, 0.2928], ["C", "4c", 0.2395, 0.25, 0.5461]], "relaxed_in": "MS2", "starting_structure": "a measured one from the Crystallography Open Database", "before_relaxation": {"space_group": "Pnma", "cell": {"a": 5.533, "b": 2.829, "c": 11.472}, "sites": [["Cr", "4c", 0.0163, 0.25, 0.0983], ["Cr", "4c", 0.1808, 0.25, 0.7265], ["Cr", "4c", 0.3691, 0.25, 0.9313], ["C", "4c", 0.0993, 0.25, 0.2939], ["C", "4c", 0.2404, 0.25, 0.5469]]}}, "values": {"volume_Å3_per_atom": 8.82, "density_g_per_cm3": 6.78, "formation_energy_eV_per_atom": 0.018, "band_gap_eV": 0.0, "magnetic_order": "antiferromagnetic", "net_spin_moment_μB_per_formula_unit": 0.0, "largest_atomic_spin_moment_μB": 1.31}, "measured": ["Measured at an unlisted temperature: a = 5.533 Å, b = 2.829 Å and c = 11.472 Å (Acta Chemica Scandinavica, 1969; COD 9009906). The relaxed volume is 1.8% smaller. In the measured cell, the relaxed fractional coordinates put every atom within 0.06 Å of its measured place."], "notes_on_the_results": {"notes": ["Relaxed Cr₃C₂: space group Pnma, 20 atoms in the primitive cell, 8.82 Å³ per atom, 6.78 g/cm³", "Neighbours: Cr1 has 4 C (2 at 2.02, 1 at 2.25 and 1 at 2.27 Å) and 11 Cr at 2.58 to 2.80 Å [1 more C at 2.69 Å]. Cr2 has 5 C (2 at 2.03, 2 at 2.07 and 1 at 2.09 Å) and 10 Cr at 2.50 to 2.82 Å. Cr3 has 5 C (2 at 2.02, 1 at 2.07 and 2 at 2.11 Å) and 9 Cr at 2.50 to 2.80 Å. C1 has 7 Cr at 2.03 to 2.27 Å. C2 has 7 Cr at 2.02 to 2.25 Å.", "Formation energy: 0.018 eV per atom, from antiferromagnetic bcc Cr (space group Im-3m) and graphite (space group P6_3/mmc).", "Magnetism: antiferromagnetic, with no net moment. Spins are parallel out to 2.53 Å, and opposed in all of the Cr3–Cr3 pairs at 2.57 Å and in all of the Cr1–Cr3 pairs at 2.58 Å. The spins form alternating (010) layers, 1.4 Å apart. The moments within atomic spheres, whose radii are about 0.4 of each atom's shortest bond and so grow with it, are Cr1 ±1.31, Cr2 ±0.54, Cr3 ±0.84, C1 ±0.04, C2 ±0.07 μB.", "This is the lowest state found from 63 collinear starts (four more did not converge). On the structure relaxed from parallel spins, rougher runs with fewer k-points give the states these energies in meV per Cr, by the share of pairs that are opposed: this order (none of Cr2–Cr3 at 2.52 Å, all of Cr1–Cr3 at 2.52 Å, all of Cr3–Cr3 at 2.55 Å and all of Cr2–Cr2 at 5.73 Å), −33; half of Cr2–Cr3 at 2.52 Å, all of Cr1–Cr3 at 2.52 Å, all of Cr3–Cr3 at 2.55 Å and none of Cr2–Cr2 at 5.73 Å, −25; half of Cr2–Cr3 at 2.52 Å, all of Cr1–Cr3 at 2.52 Å, all of Cr3–Cr3 at 2.55 Å and all of Cr2–Cr2 at 5.73 Å, −21; none of Cr2–Cr3 at 2.52 Å, all of Cr1–Cr3 at 2.52 Å, none of Cr3–Cr3 at 2.55 Å and none of Cr2–Cr2 at 5.73 Å (0.2 to 0.7 μB on Cr), 0; all of Cr2–Cr3 at 2.52 Å, all of Cr3–Cr3 at 2.55 Å and all of Cr2–Cr2 at 5.73 Å (0.6 μB on only 2/3 of the Cr), +5.5. With each relaxed and with the full k-points, this state lies 39 meV per Cr below the state that parallel spins led to. Some spins of a parallel start turned over by themselves, so there is no relaxed parallel state to compare with. The list leaves out further states, from −18.1 up.", "Band gap (MS2): none, so it is a metal. The density of states at the Fermi level, averaged over about 0.1 eV, is 0.46 per eV per atom."]}, "run_times": {"this_calculation": ["VASP, MS2 single point, 2 runs (20 atoms, light settings): 20 min (128 k-points) and 21 min (30 k-points, spin-polarised) on 4 vCPUs (AMD EPYC).", "VASP, MS2 single point, 67 runs (spin-polarised): from 10 min (20 atoms, 128 k-points, light settings) to 4.3 h (40 atoms, 64 k-points, light settings) on 16 vCPUs, summing to 75 h.", "VASP, MS2 single point (40 atoms, 144 k-points, spin-polarised): 5.4 h on 32 vCPUs (Intel Xeon).", "The learned potential PET-OMat, finite-difference Hessian to precondition DFT's relaxation, 7 runs: from 11 s (20 atoms) to 14 s (40 atoms) on 4 vCPUs, summing to 85 s.", "VASP, MS2 relaxation, 4 runs (20 atoms, spin-polarised): from 57 min (112 k-points, 5 steps) to 3.3 h (96 k-points, 11 steps) on 16 vCPUs (AMD EPYC), summing to 8.0 h.", "VASP, MS2 relaxation, 2 runs (20 atoms, spin-polarised): 46 min (288 k-points, 3 steps) and 2.7 h (112 k-points, 5 steps) on 32 vCPUs (AMD EPYC).", "VASP, MS2 single point, with its SCF unconverged, 6 runs (20 atoms, 128 k-points, spin-polarised, light settings): 2.8 to 4.9 h each on 16 vCPUs, summing to 22 h.", "VASP, check of an input that wasn't run, unfinished, 3 runs: 2 to 3 s each on 16 vCPUs (AMD EPYC), summing to 7 s.", "VASP, MS2 single point, unfinished (40 atoms, 64 k-points, spin-polarised, light settings): 6.0 h on 16 vCPUs (Intel Xeon).", "VASP, MS2 single point, unfinished (40 atoms, 144 k-points, spin-polarised): 10 h on 32 vCPUs (AMD EPYC).", "VASP, MS2 relaxation, unfinished (40 atoms, 64 k-points, spin-polarised): 10 h on 32 vCPUs (AMD EPYC).", "VASP, MS2 single point with band energies (20 atoms, 252 k-points, bands at 150 k-points, spin-polarised): 52 min on 16 vCPUs (AMD EPYC).", "Together these used 2708 vCPU-hours."]}}